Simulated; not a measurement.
{"series": "elimination from an adsorbed fragment, as the face changes (reaction: Ge₂H₅* → GeH* + GeH₄(g); crystal: Si; cover of the other sites: H)", "what_changes": "the face", "about": "These values are gathered from the members' own records, and the series may have further members that aren't given here. A pair of members is compared in the methods that have both. The methods disagree on it if two put it in opposite orders, each by more than any stated margin, and it's otherwise too close to tell if one is within that margin. Signs are counted likewise. A percentage is null where the mean size is within the margin. Agreement between methods doesn't show that they're right.", "quantities": [{"quantity": "the largest rise on the whole way from the reactants to the products, any desorption included, in eV", "methods_and_checks": ["Plane-wave PAW DFT on slabs in the DFT code, with no zero-point terms. A learned potential proposed the structures, r²SCAN+rVV10 converged them, and any other method is a single point on those. This sort of step hasn't been checked against measurements. Where 17 of our saddles' energies from the gas were set against experiments, mostly for small molecules on silicon and metals, r²SCAN+rVV10 was off by 0.38 eV on average (70% of their mean size), and too low in 16. On the same structures the error was 0.30 eV (55%) in rev-vdW-DF2, 0.28 eV (51%) in RPBE. RPBE has no dispersion term, so can put a state that dispersion binds, as it does a large adsorbed molecule, far too high. The methods' agreement is therefore also counted without it. A value “on a cluster” is a hybrid's on the slab, corrected to the named method on a cluster that is cut from it, and so isn't independent of that hybrid's."], "members": [{"member": "(001)-2×1, at the two atoms of one dimer (Si–Ge₂H₅ and Si–H)", "note": "Its own record lists a doubt.", "r²SCAN+rVV10": 1.71, "CCSD(T) on a cluster": 1.79, "HSE06-D3(BJ)": 1.79, "rev-vdW-DF2": 1.48, "RPBE": 1.55, "ωB97M-V": 1.74}, {"member": "(110), at two bonded surface atoms (Si–Ge₂H₅ and Si–H)", "r²SCAN+rVV10": 1.69, "CCSD(T) on a cluster": 1.83, "HSE06-D3(BJ)": 1.74, "rev-vdW-DF2": 1.43, "RPBE": 1.47, "ωB97M-V": 1.77}], "agreement": {"margin": 0.03, "all methods but CCSD(T) on a cluster and RPBE": {"on_each_member's_sign": {"agree": 2, "disagree": 0}, "on_each_pair's_order": {"agree": 0, "disagree": 0, "too_close_to_tell": 1}}, "all methods": {"on_each_member's_sign": {"agree": 2, "disagree": 0}, "on_each_pair's_order": {"agree": 0, "disagree": 1}}, "HSE06-D3(BJ) against r²SCAN+rVV10": {"on_each_member's_sign": {"agree": 2, "disagree": 0}, "on_each_pair's_order": {"agree": 0, "disagree": 0, "too_close_to_tell": 1}, "mean_difference": 0.065, "mean_absolute_difference_as_percent_of_the_mean_size": 3.8, "mean_absolute_difference_in_changes_between_members_as_percent_of_their_mean_size": null}, "rev-vdW-DF2 against r²SCAN+rVV10": {"on_each_member's_sign": {"agree": 2, "disagree": 0}, "on_each_pair's_order": {"agree": 0, "disagree": 0, "too_close_to_tell": 1}, "mean_difference": -0.245, "mean_absolute_difference_as_percent_of_the_mean_size": 14.4, "mean_absolute_difference_in_changes_between_members_as_percent_of_their_mean_size": null}, "ωB97M-V against r²SCAN+rVV10": {"on_each_member's_sign": {"agree": 2, "disagree": 0}, "on_each_pair's_order": {"agree": 0, "disagree": 0, "too_close_to_tell": 1}, "mean_difference": 0.055, "mean_absolute_difference_as_percent_of_the_mean_size": 3.2, "mean_absolute_difference_in_changes_between_members_as_percent_of_their_mean_size": null}, "CCSD(T) on a cluster against r²SCAN+rVV10": {"on_each_member's_sign": {"agree": 2, "disagree": 0}, "on_each_pair's_order": {"agree": 0, "disagree": 0, "too_close_to_tell": 1}, "mean_difference": 0.11, "mean_absolute_difference_as_percent_of_the_mean_size": 6.5, "mean_absolute_difference_in_changes_between_members_as_percent_of_their_mean_size": null}, "RPBE against r²SCAN+rVV10": {"on_each_member's_sign": {"agree": 2, "disagree": 0}, "on_each_pair's_order": {"agree": 0, "disagree": 0, "too_close_to_tell": 1}, "mean_difference": -0.19, "mean_absolute_difference_as_percent_of_the_mean_size": 11.2, "mean_absolute_difference_in_changes_between_members_as_percent_of_their_mean_size": null}}}, {"quantity": "the reaction energy, in eV", "methods_and_checks": ["Plane-wave PAW DFT on slabs in the DFT code, with no zero-point terms. A learned potential proposed the structures, r²SCAN+rVV10 converged them, and any other method is a single point on those. This sort of step hasn't been checked against measurements. Where 17 of our saddles' energies from the gas were set against experiments, mostly for small molecules on silicon and metals, r²SCAN+rVV10 was off by 0.38 eV on average (70% of their mean size), and too low in 16. On the same structures the error was 0.30 eV (55%) in rev-vdW-DF2, 0.28 eV (51%) in RPBE. RPBE has no dispersion term, so can put a state that dispersion binds, as it does a large adsorbed molecule, far too high. The methods' agreement is therefore also counted without it. A value “on a cluster” is a hybrid's on the slab, corrected to the named method on a cluster that is cut from it, and so isn't independent of that hybrid's."], "members": [{"member": "(001)-2×1, at the two atoms of one dimer (Si–Ge₂H₅ and Si–H)", "note": "Its own record lists a doubt.", "r²SCAN+rVV10": 1.69, "CCSD(T) on a cluster": 1.73, "HSE06-D3(BJ)": 1.72, "rev-vdW-DF2": 1.46, "RPBE": 1.32, "ωB97M-V": 1.67}, {"member": "(110), at two bonded surface atoms (Si–Ge₂H₅ and Si–H)", "r²SCAN+rVV10": 1.69, "CCSD(T) on a cluster": 1.83, "HSE06-D3(BJ)": 1.74, "rev-vdW-DF2": 1.42, "RPBE": 1.15, "ωB97M-V": 1.77}], "agreement": {"margin": 0.03, "all methods but CCSD(T) on a cluster and RPBE": {"on_each_member's_sign": {"agree": 2, "disagree": 0}, "on_each_pair's_order": {"agree": 0, "disagree": 1}}, "all methods": {"on_each_member's_sign": {"agree": 2, "disagree": 0}, "on_each_pair's_order": {"agree": 0, "disagree": 1}}, "HSE06-D3(BJ) against r²SCAN+rVV10": {"on_each_member's_sign": {"agree": 2, "disagree": 0}, "on_each_pair's_order": {"agree": 0, "disagree": 0, "too_close_to_tell": 1}, "mean_difference": 0.04, "mean_absolute_difference_as_percent_of_the_mean_size": 2.4, "mean_absolute_difference_in_changes_between_members_as_percent_of_their_mean_size": null}, "rev-vdW-DF2 against r²SCAN+rVV10": {"on_each_member's_sign": {"agree": 2, "disagree": 0}, "on_each_pair's_order": {"agree": 0, "disagree": 0, "too_close_to_tell": 1}, "mean_difference": -0.25, "mean_absolute_difference_as_percent_of_the_mean_size": 14.8, "mean_absolute_difference_in_changes_between_members_as_percent_of_their_mean_size": null}, "ωB97M-V against r²SCAN+rVV10": {"on_each_member's_sign": {"agree": 2, "disagree": 0}, "on_each_pair's_order": {"agree": 0, "disagree": 0, "too_close_to_tell": 1}, "mean_difference": 0.03, "mean_absolute_difference_as_percent_of_the_mean_size": 3.0, "mean_absolute_difference_in_changes_between_members_as_percent_of_their_mean_size": null}, "CCSD(T) on a cluster against r²SCAN+rVV10": {"on_each_member's_sign": {"agree": 2, "disagree": 0}, "on_each_pair's_order": {"agree": 0, "disagree": 0, "too_close_to_tell": 1}, "mean_difference": 0.09, "mean_absolute_difference_as_percent_of_the_mean_size": 5.3, "mean_absolute_difference_in_changes_between_members_as_percent_of_their_mean_size": null}, "RPBE against r²SCAN+rVV10": {"on_each_member's_sign": {"agree": 2, "disagree": 0}, "on_each_pair's_order": {"agree": 0, "disagree": 0, "too_close_to_tell": 1}, "mean_difference": -0.455, "mean_absolute_difference_as_percent_of_the_mean_size": 26.9, "mean_absolute_difference_in_changes_between_members_as_percent_of_their_mean_size": null}}}]}